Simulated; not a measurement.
{"formula": "CsK2YbCr2O8", "space_group": "Cm", "property": "band gap", "method": {"name": "HSE06, without phonons or spin–orbit coupling", "program": "dft", "known_error": "In our tests on 44 magnetic insulators of 3d metals, HSE06 missed the measured gap, mostly an edge of absorption, by 0.7 eV on average, and was usually too wide."}, "notes": ["The least direct gap is taken within one spin.", "HSE06's band edges were sought on its k-mesh, at points where the ground state's bands lie at or near their edges, and where its own levels pointed to a narrower gap. So a place that symmetry doesn't fix is usually taken from those bands, and is only rough.", "HSE06 can hold up moments and open a false gap in a compound that is really a metal, as many with one d electron or a mixed valence are.", "HSE06 with spin–orbit coupling isn't set up here for magnets.", "Spin–orbit coupling, which is left out, splits a partly filled f shell, and may change this gap markedly.", "Coordinates of k are in the reciprocal axes of the conventional cell.", "The remaining notes are on the crystal's structure and ground state.", "r²SCAN binds trivalent Yb too weakly, by about 0.6 eV for each Yb atom beyond its usual error, and divalent YbCl₂ by 0.4, in our tests against measurement. It also puts Yb's filled 4f levels too high, which narrows the gap of a compound of divalent Yb or closes it.", "r²SCAN+U can choose the wrong magnetic order, or give one to a crystal that really has none.", "With a U, an order of the d orbitals can distort a crystal far more than it really does."], "caution": "The crystal's structure or ground state is in some doubt; see the notes after the results.", "values": {"band_gap_eV": 2.26, "gap_type": "indirect, but nearly direct", "valence_top_at": "zone-boundary point k = (1, 0, −0.5)", "conduction_bottom_at": "near k = (0, 0.4, 0)", "least_direct_gap_eV": 2.28, "least_direct_gap_at": "zone-boundary point k = (1, 0, −0.5)", "band_gap_with_spin_orbit_eV": null, "sizes_of_the_largest_moments_within_atomic_spheres_μB": {"Yb": 0.98, "Cr": 0.75}}, "structure": {"cell": {"a": 10.212, "b": 5.9, "c": 7.743, "beta": 90.01}, "sites": [["Cs", "2a", 0, 0, 0], ["K", "2a", 0.3294, 0, 0.3093], ["K", "2a", 0.6627, 0, 0.6904], ["Yb", "2a", 0.9962, 0, 0.4998], ["Cr", "2a", 0.3293, 0, 0.7479], ["Cr", "2a", 0.6623, 0, 0.2518], ["O", "2a", 0.173, 0, 0.6652], ["O", "2a", 0.3185, 0, 0.9585], ["O", "2a", 0.6515, 0, 0.0412], ["O", "2a", 0.8174, 0, 0.3325], ["O", "4b", 0.0846, 0.2652, 0.3329], ["O", "4b", 0.4077, 0.2329, 0.6677]], "relaxed_in": "r²SCAN+U (U = 1 eV on Cr)", "starting_structure": "a calculated one from the Open Quantum Materials Database"}, "ground_state": {"method": "r²SCAN+U", "program": "dft", "energy_above_hull_meV_per_atom": 54, "band_gap_eV": 0.0, "band_gap_with_spin_orbit_eV": 0.0, "magnetic_order": "ferrimagnetic", "kind_of_order_is_decided_in_this_method": false}, "notes_on_the_results": {"notes": ["Both edges belong to the majority spin.", "The structure was relaxed as a metal's, since r²SCAN+U leaves it no gap.", "The remaining notes are on the crystal's structure and ground state.", "The crystal's relaxation began in space group P-3m1 with 14 atoms in the primitive cell, and didn't keep that symmetry.", "The magnetic order is undecided, since the lowest states are too close to rank with confidence.", "The crystal comes out as a metal with its U, which suits insulators: a U favours moments, and an order of charges or orbitals that would open a gap can be missed."]}, "run_times": {"this_property": ["HSE06 single point with band energies, 2 runs (14 atoms, 75 k-points, spin-polarised): 14 min (bands at 5 k-points) and 18 min (bands at 7 k-points) on 16 vCPUs (Intel Xeon)."]}}